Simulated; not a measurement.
{"formula": "K3(CO3)F", "space_group": "R-3c", "property": "electric field gradients and quadrupole couplings", "method": {"name": "r²SCAN", "program": "dft", "known_error": "In our tests on 74 crystals, 83 quadrupole couplings of various elements lay typically 10% from the measured ones, and within 25% four times in five, though small ones can be far off."}, "notes": ["The gradients are for atoms at rest. Vzz is the tensor's principal value of largest size. A coupling is the size of eQVzz/h, for the isotope's tabulated quadrupole moment Q (Stone, IAEA, INDC(NDS)-0833, 2021).", "The remaining notes are on the crystal's structure and ground state.", "The gap in r²SCAN is typically 20 to 30% too narrow, by our tests."], "caution": "Some of these results are doubtful; see the notes after them.", "structure": {"cell": {"a": 7.421, "c": 16.106}, "sites": [["K", "18e", 0.4305, 0, 0.25], ["C", "6a", 0, 0, 0.25], ["O", "18e", 0.8254, 0, 0.25], ["F", "6b", 0, 0, 0]], "relaxed_in": "r²SCAN", "starting_structure": "a measured one from the Crystallography Open Database"}, "values": {"sites": {"K": {"Vzz_1e21_V_per_m2": 1.9, "asymmetry": 1.0, "isotope": "39K", "quadrupole_coupling_size_MHz": 2.77, "highest_NQR_line_MHz": 1.6}, "C": {"Vzz_1e21_V_per_m2": 3.08, "asymmetry": 0.0}, "O": {"Vzz_1e21_V_per_m2": -12.5, "asymmetry": 0.95, "isotope": "17O", "quadrupole_coupling_size_MHz": 7.76, "highest_NQR_line_MHz": 2.07}, "F": {"Vzz_1e21_V_per_m2": 0.6, "asymmetry": 0.0}}}, "ground_state": {"method": "r²SCAN", "program": "dft", "energy_above_hull_meV_per_atom": 3, "magnetic_order": "none"}, "notes_on_the_results": {"notes": ["Where the asymmetry is near 1, Vzz's sign and axis say little."]}, "run_times": {"this_property": ["r²SCAN single point with electric field gradients (16 atoms, 175 k-points): 7 s on 4 vCPUs (AMD EPYC)."]}}